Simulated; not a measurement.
{"formula": "Ba4SrF10", "space_group": "I4/m", "property": "refractive index and optical absorption", "method": {"name": "r²SCAN by independent particles, moved to HSE06's gap, without excitons, local fields, phonons or spin–orbit coupling", "program": "dft", "known_error": "In our tests on 54 crystals with direct gaps over 1.2 eV, it missed the refractive index measured below the gap by 3% on average, while Abbe numbers were about a quarter too high, and absorption near the edge was often only half the measured."}, "notes": ["The onsets rest on HSE06's gap, which is too narrow in such halides, and leave out excitons, which lower a real edge and so take back part of that error. In our tests on five, that gap lay from 1.5 eV under the measured edge of absorption to 0.3 above it.", "The remaining notes are on the crystal's structure and ground state.", "The gap of a halide in r²SCAN is typically 25 to 35% too narrow, by our tests."], "structure": {"cell": {"a": 9.664, "c": 6.119}, "sites": [["Ba", "8h", 0.2024, 0.3991, 0], ["Sr", "2a", 0, 0, 0], ["F", "4d", 0, 0.5, 0.25], ["F", "16i", 0.0967, 0.1931, 0.2406]], "relaxed_in": "r²SCAN", "starting_structure": "a calculated one from the Alexandria database"}, "values": {"refractive_index_at_long_wavelengths": 1.5, "electronic_permittivity": 2.24, "refractive_index_at_589_nm": 1.51, "birefringence_at_long_wavelengths": 0.0, "birefringence_at_589_nm": 0.0, "abbe_number": 93, "onset_of_direct_absorption_at_1_per_μm_eV": 8.89, "onset_above_band_gap_eV": 0.14, "onset_of_direct_absorption_at_10_per_μm_eV": 9.47, "direct_absorption_at_589_nm_per_μm": 0, "efficiency_of_an_ideal_solar_cell_0.5_μm_thick_by_direct_absorption_percent": 0.0}, "ground_state": {"method": "r²SCAN", "program": "dft", "energy_above_hull_meV_per_atom": 8, "magnetic_order": "none"}, "notes_on_the_results": {"notes": ["Every transition is moved up by 1.37 eV, which makes the least direct gap 8.84 eV, as in HSE06. The band gap in HSE06 is 8.75 eV, and without phonons nothing is absorbed between the two.", "The transition across r²SCAN's least direct gap, at Γ, is forbidden or nearly so: its Kane energy 2|p|²/m is under 0.01 eV. The first transition at that point whose mean Kane energy is 1 eV or more lies 0.05 eV higher.", "Up to 16 eV, the mean ε₂, smoothed, has peaks of 1.4 at 10.9 eV, 4.5 at 12.2 eV, 2.3 at 14.4 eV and 2.0 at 15.2 eV."]}, "run_times": {"this_property": ["HSE06 single point with band energies (15 atoms, 3×3×3 k-mesh, bands at 6 k-points): 19 s on 16 vCPUs (AMD EPYC).", "r²SCAN single point with independent-particle optics, 2 runs (15 atoms, 81 k-points): 15 s (1 k-point for the optics, 66 empty bands) and 13 min (90 empty bands) on 4 vCPUs (AMD EPYC).", "Together these used 58 vCPU-minutes."]}}